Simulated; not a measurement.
{"material": "amorphous Dy₂Zr₂O₇ on monolayer MoS₂", "family": "amorphous insulators on monolayer channels", "design": {"channel": "MoS2", "host": "Zr", "guest": "Dy", "share": 0.5, "nitrogen": 0}, "what": "one periodic stack of amorphous Dy₂Zr₂O₇ and monolayer MoS₂, with two interfaces", "formula": "Dy20Mo12Zr20H8O74S24", "method": "A stack is periodic, with one perfect trigonal prismatic sheet of 12 formula units between the two faces of a film of the insulator. The film was melted and quenched alone by the learned potential PET-MAD, with every mass set to 25 u, and four hydrogens on each face, which extra anions balance (two H₂O in an oxide). Restraints kept it within 21 Å, the anions apart, and each hydrogen on an anion near its face. That potential, with D3's dispersion, laid the sheet on the film and set the stack's height. Then r²SCAN+rVV10 relaxed its atoms for up to about eight steps at Γ, and r²SCAN at one other k-point lined up the sheet and the film's middle by the potentials at their atoms. The insulator's edges are medians over 6 cells of the glass alone, which PET-MAD quenched and r²SCAN relaxed. They are from PBE0 with 1/ε∞ of exact exchange, in one snapshot of PET-MAD's zero-point and 300 K vibrations. The sheet is cut from the 2H crystal, as r²SCAN+rVV10 relaxes that. Its edges are the free sheet's in HSE06, each moved as spin–orbit coupling moves r²SCAN's. The code is our DFT code, but for the crystal, the spin–orbit shifts and the glass's ε∞, which are VASP's.", "check_against_measurements": {"summary": "This method failed its check, against 20 barriers for holes by photoemission on MoS₂ and WS₂ of one or more layers. A change of insulator was 1.31 eV off (root mean square), where 0.5 was allowed and predicting no change gives 1.28. The values were 1.0 eV off, and the worst, one each of TiO₂ and ZnO, 2.5 eV. Three changes of channel on silica were 0.95 eV off, against 0.57. Six conduction edges by internal photoemission were from 0.4 eV too low to 1.4 eV too high. These figures are from before hydrogen was tethered to the anions in the melt. The channel's gap, which the barrier for electrons subtracts, is unchecked, as are the density, the permittivity and the bonds.", "properties": {}}, "known_limit": "Where our DFT code holds a lanthanide's 4f shell in the core, it uses pslibrary's PAW files with an added f projector. That projector was set by agreement with VASP, so a repeat in VASP isn't wholly independent.", "caveats": ["The barriers rest on the dipoles of the film's faces, which the potential and the assumed amount of hydrogen set, and the standard errors leave that out. The potential feels no long-range field, and nothing keeps a film unpolarised. So a stack's barriers are for the film's middle, between faces whose own can differ by 2 eV. An insulator that is grown on a sheet may meet it quite differently, and its screening of the sheet's gap isn't included.", "A stack has a gap if r²SCAN gives it over 0.3 eV at its one k-point. The others are averaged in, and the mean is unsound if they are the majority.", "The learned potential treated Dy as Y. DFT has Dy with its 4f shell in the core, so the edges leave out any 4f levels.", "By our own rule, a cell is partly crystallised if its cations' strongest Bragg peak is over half a perfect crystal's. Glassy ones have 0.15 to 0.4 of it, and some lie between.", "The hybrid's gaps of these glasses can miss those of real films by about 2 eV either way. Silica's is 9.9 eV against a measured 8.9 (Afanas'ev and Stesmans, 2000).", "The quick quench leaves defects in some films, such as molecules of water, or silicon with under four anions."], "against_photoemission": "This very pair wasn't compared. In the check's ZrO₂ on monolayer MoS₂, the barrier for holes is 1.51 eV below one group's measured value. In the check's ZrO₂ on multilayer MoS₂, the barrier for holes is 0.23 eV above one group's measured value. Those two groups' measurements conflict by about 1.7 eV, once the calculated change with thickness is allowed for. This design may miss by another amount.", "this_stack": {"electron_barrier_ev": 3.1, "hole_barrier_ev": 0.588, "r2scan_gap_at_one_k_point_ev": 1.693}, "mean_of_all_stacks": {"electron_barrier_ev": 2.941, "hole_barrier_ev": 0.747, "percent_with_a_gap": 100.0}, "partly_crystallised": false, "strongest_bragg_peak_of_the_cations": 0.413, "closest_pair_across_without_hydrogen": {"atoms": "S–O", "angstrom": 2.98}, "hydrogens_on_no_anion": 0, "oxygens_with_two_or_more_hydrogens": 1, "quench_ps": 14.4, "structure_from_learned_potential": {"lattice_angstrom": [[11.0, 0.0, 0.0], [-5.5, 9.526, 0.0], [0.0, 0.0, 25.36]], "sites_fractional": [["Mo", 0.1642, 0.6734, 0.0571], ["S", 0.8305, 0.3403, 0.9972], ["S", 0.832, 0.3398, 0.1199], ["Mo", 0.3309, 0.0061, 0.0583], ["S", 0.9946, 0.6716, 0.9967], ["S", 0.9991, 0.6739, 0.1195], ["Mo", 0.1647, 0.1731, 0.058], ["S", 0.8293, 0.8382, 0.9969], ["S", 0.8314, 0.8421, 0.1202], ["Mo", 0.332, 0.507, 0.058], ["S", 0.9979, 0.1724, 0.9965], ["S", 0.9972, 0.1724, 0.1185], ["Mo", 0.4976, 0.8396, 0.0577], ["S", 0.1651, 0.5064, 0.9962], ["S", 0.1644, 0.5073, 0.1179], ["Mo", 0.4957, 0.339, 0.0604], ["S", 0.1636, 0.0052, 0.9972], ["S", 0.1638, 0.0062, 0.1195], ["Mo", 0.6636, 0.6759, 0.0599], ["S", 0.3324, 0.3395, 0.9973], ["S", 0.3284, 0.34, 0.1203], ["Mo", 0.8301, 0.0053, 0.0577], ["S", 0.4985, 0.6733, 0.9973], ["S", 0.4958, 0.6745, 0.1199], ["Mo", 0.6657, 0.1732, 0.0588], ["S", 0.3313, 0.8411, 0.9961], ["S", 0.3304, 0.8389, 0.1188], ["Mo", 0.8312, 0.5061, 0.0594], ["S", 0.5003, 0.1761, 0.9989], ["S", 0.4975, 0.1715, 0.1205], ["Mo", 0.9957, 0.8389, 0.0583], ["S", 0.6615, 0.5072, 0.0009], ["S", 0.6644, 0.5077, 0.1211], ["Mo", 0.9974, 0.3394, 0.0576], ["S", 0.6644, 0.0071, 0.9964], ["S", 0.6642, 0.0055, 0.1193], ["O", 0.7342, 0.4703, 0.8918], ["Zr", 0.2265, 0.9412, 0.8631], ["Dy", 0.1286, 0.1996, 0.6278], ["Zr", 0.5228, 0.3005, 0.8708], ["O", 0.2226, 0.3592, 0.4648], ["O", 0.7686, 0.772, 0.4931], ["O", 0.1471, 0.1597, 0.539], ["Dy", 0.7858, 0.8317, 0.6916], ["O", 0.1956, 0.0342, 0.6584], ["O", 0.8576, 0.0981, 0.827], ["O", 0.8275, 0.368, 0.6937], ["Zr", 0.7262, 0.0139, 0.6058], ["Zr", 0.5369, 0.207, 0.3897], ["O", 0.7914, 0.4821, 0.7792], ["O", 0.0567, 0.9922, 0.4229], ["Dy", 0.8841, 0.1708, 0.741], ["Zr", 0.5077, 0.5362, 0.3428], ["O", 0.0326, 0.8391, 0.341], ["O", 0.0638, 0.6128, 0.6538], ["O", 0.6283, 0.1324, 0.4616], ["Zr", 0.6863, 0.9847, 0.4722], ["O", 0.7828, 0.7398, 0.8133], ["O", 0.9413, 0.6612, 0.4467], ["O", 0.1511, 0.7118, 0.8711], ["O", 0.2961, 0.3441, 0.7172], ["Zr", 0.2416, 0.6995, 0.8034], ["O", 0.0551, 0.3266, 0.6824], ["Zr", 0.0885, 0.8226, 0.6351], ["O", 0.7738, 0.2187, 0.592], ["O", 0.4276, 0.0587, 0.7156], ["Zr", 0.0456, 0.2769, 0.5088], ["Dy", 0.2128, 0.5575, 0.3263], ["Zr", 0.9443, 0.3981, 0.6241], ["O", 0.6618, 0.558, 0.6238], ["O", 0.329, 0.7452, 0.7231], ["O", 0.1504, 0.5206, 0.2414], ["O", 0.5876, 0.6165, 0.7257], ["Dy", 0.7184, 0.3239, 0.5206], ["O", 0.3628, 0.313, 0.6081], ["O", 0.645, 0.7929, 0.6137], ["O", 0.3589, 0.1303, 0.8965], ["Zr", 0.6493, 0.2987, 0.7426], ["O", 0.5749, 0.7898, 0.8725], ["O", 0.9795, 0.7921, 0.5708], ["Dy", 0.3988, 0.7387, 0.5913], ["O", 0.0373, 0.1336, 0.3406], ["O", 0.1806, 0.0409, 0.8079], ["O", 0.3575, 0.5641, 0.651], ["O", 0.2604, 0.6638, 0.5199], ["O", 0.7253, 0.0097, 0.6881], ["Dy", 0.2969, 0.1492, 0.7403], ["O", 0.4632, 0.5879, 0.5375], ["O", 0.0221, 0.8646, 0.8813], ["O", 0.4903, 0.2647, 0.796], ["O", 0.7779, 0.97, 0.4064], ["O", 0.6423, 0.1976, 0.8794], ["O", 0.4531, 0.306, 0.3527], ["O", 0.5096, 0.5302, 0.4298], ["Zr", 0.72, 0.6007, 0.4405], ["Zr", 0.6614, 0.659, 0.5595], ["Dy", 0.9147, 0.6514, 0.8489], ["O", 0.3952, 0.1981, 0.4531], ["O", 0.381, 0.91, 0.8208], ["O", 0.2898, 0.4292, 0.3568], ["O", 0.6026, 0.8533, 0.7737], ["Dy", 0.416, 0.0976, 0.6274], ["Zr", 0.5107, 0.9337, 0.7187], ["O", 0.9466, 0.285, 0.233], ["Dy", 0.5882, 0.9072, 0.354], ["O", 0.49, 0.4786, 0.8599], ["O", 0.9516, 0.0155, 0.7376], ["Zr", 0.9566, 0.5849, 0.7267], ["O", 0.5108, 0.9514, 0.6379], ["O", 0.5437, 0.5252, 0.2685], ["Dy", 0.235, 0.228, 0.3919], ["O", 0.994, 0.3961, 0.3417], ["Dy", 0.0014, 0.9483, 0.5071], ["O", 0.1738, 0.884, 0.4842], ["Dy", 0.069, 0.6722, 0.522], ["Dy", 0.9477, 0.9632, 0.8204], ["Dy", 0.3682, 0.6095, 0.4588], ["O", 0.7246, 0.6856, 0.3694], ["Zr", 0.4841, 0.4643, 0.6635], ["Dy", 0.3946, 0.3291, 0.52], ["Dy", 0.9338, 0.4738, 0.4061], ["O", 0.706, 0.4014, 0.4196], ["O", 0.9098, 0.0156, 0.6203], ["O", 0.2637, 0.8653, 0.5919], ["Zr", 0.5707, 0.667, 0.8015], ["O", 0.0855, 0.512, 0.7601], ["O", 0.9297, 0.7429, 0.6902], ["O", 0.4916, 0.1812, 0.5489], ["O", 0.5029, 0.8356, 0.4386], ["O", 0.7726, 0.9513, 0.3057], ["O", 0.6514, 0.1382, 0.3454], ["O", 0.0715, 0.7348, 0.7801], ["O", 0.6435, 0.4829, 0.5154], ["O", 0.9402, 0.3691, 0.4765], ["O", 0.0784, 0.3531, 0.5803], ["O", 0.6657, 0.1323, 0.7657], ["O", 0.3579, 0.987, 0.3951], ["O", 0.1627, 0.6603, 0.3937], ["Dy", 0.4012, 0.0039, 0.4915], ["Zr", 0.1454, 0.8443, 0.4018], ["Zr", 0.2422, 0.5009, 0.7177], ["O", 0.5751, 0.9246, 0.5416], ["O", 0.5239, 0.3067, 0.687], ["Dy", 0.6318, 0.004, 0.8415], ["O", 0.4493, 0.6885, 0.3344], ["O", 0.8758, 0.0762, 0.5124], ["O", 0.3427, 0.5772, 0.7944], ["O", 0.9019, 0.4909, 0.5653], ["Zr", 0.9085, 0.9273, 0.3561], ["Dy", 0.8783, 0.1867, 0.3095], ["H", 0.1999, 0.5522, 0.2085], ["H", 0.5682, 0.5034, 0.2351], ["H", 0.9448, 0.2391, 0.2005], ["H", 0.0574, 0.4151, 0.2347], ["H", 0.3924, 0.4538, 0.8597], ["H", 0.5624, 0.75, 0.9073], ["H", 0.7345, 0.2669, 0.8914], ["H", 0.7319, 0.4972, 0.9281]]}, "structure_after_r2scan": {"lattice_angstrom": [[11.0, 0.0, 0.0], [-5.5, 9.526, 0.0], [0.0, 0.0, 25.36]], "sites_fractional": [["Mo", 0.1747, 0.6996, 0.0585], ["S", 0.8412, 0.3662, 0.9983], ["S", 0.8428, 0.3655, 0.1218], ["Mo", 0.3415, 0.0327, 0.0593], ["S", 0.0056, 0.6976, 0.9978], ["S", 0.0098, 0.6996, 0.1213], ["Mo", 0.1752, 0.1985, 0.0592], ["S", 0.8403, 0.8643, 0.9982], ["S", 0.843, 0.8677, 0.1221], ["Mo", 0.3417, 0.5319, 0.0594], ["S", 0.0079, 0.1982, 0.9975], ["S", 0.0086, 0.1984, 0.12], ["Mo", 0.5074, 0.866, 0.0594], ["S", 0.1752, 0.5321, 0.9972], ["S", 0.1751, 0.5333, 0.1196], ["Mo", 0.5072, 0.3653, 0.0613], ["S", 0.1737, 0.0309, 0.9979], ["S", 0.175, 0.0322, 0.121], ["Mo", 0.6749, 0.7012, 0.0615], ["S", 0.3429, 0.3651, 0.9981], ["S", 0.3394, 0.365, 0.1218], ["Mo", 0.8411, 0.0316, 0.0594], ["S", 0.5092, 0.6991, 0.9989], ["S", 0.5059, 0.6996, 0.1219], ["Mo", 0.6758, 0.1997, 0.0602], ["S", 0.3416, 0.867, 0.997], ["S", 0.3405, 0.8654, 0.1206], ["Mo", 0.842, 0.5321, 0.0608], ["S", 0.5105, 0.2019, 0.9992], ["S", 0.5079, 0.1976, 0.122], ["Mo", 0.0075, 0.8652, 0.0597], ["S", 0.6736, 0.5345, 0.0017], ["S", 0.6752, 0.533, 0.1229], ["Mo", 0.0079, 0.3655, 0.0591], ["S", 0.6747, 0.0329, 0.9978], ["S", 0.6746, 0.0316, 0.1212], ["O", 0.7267, 0.4634, 0.8927], ["Zr", 0.2263, 0.9343, 0.8602], ["Dy", 0.1266, 0.1914, 0.6275], ["Zr", 0.5197, 0.2919, 0.8687], ["O", 0.2167, 0.3467, 0.4657], ["O", 0.7651, 0.7635, 0.4923], ["O", 0.1409, 0.1496, 0.5396], ["Dy", 0.7839, 0.8211, 0.6851], ["O", 0.199, 0.03, 0.6579], ["O", 0.8574, 0.0876, 0.8249], ["O", 0.8261, 0.3636, 0.6922], ["Zr", 0.7225, 0.0075, 0.603], ["Zr", 0.5288, 0.1943, 0.3904], ["O", 0.7918, 0.4734, 0.7789], ["O", 0.0521, 0.9834, 0.4235], ["Dy", 0.8817, 0.1571, 0.7387], ["Zr", 0.5008, 0.5275, 0.3439], ["O", 0.0271, 0.8284, 0.3417], ["O", 0.0647, 0.6061, 0.6526], ["O", 0.6189, 0.1235, 0.4601], ["Zr", 0.6812, 0.9792, 0.4707], ["O", 0.7803, 0.7282, 0.8153], ["O", 0.9376, 0.6517, 0.4478], ["O", 0.1528, 0.7055, 0.871], ["O", 0.2966, 0.3394, 0.7164], ["Zr", 0.2418, 0.6921, 0.8025], ["O", 0.0529, 0.3182, 0.6819], ["Zr", 0.0909, 0.8174, 0.6349], ["O", 0.7676, 0.2124, 0.5919], ["O", 0.4352, 0.0592, 0.715], ["Zr", 0.0385, 0.263, 0.5092], ["Dy", 0.2073, 0.5512, 0.3279], ["Zr", 0.9421, 0.392, 0.6229], ["O", 0.6643, 0.5672, 0.6257], ["O", 0.3278, 0.7405, 0.7229], ["O", 0.1334, 0.5123, 0.2436], ["O", 0.5866, 0.6136, 0.7251], ["Dy", 0.7137, 0.3154, 0.5199], ["O", 0.3618, 0.3096, 0.607], ["O", 0.6374, 0.789, 0.6087], ["O", 0.3589, 0.1212, 0.8965], ["Zr", 0.6489, 0.29, 0.7406], ["O", 0.5745, 0.786, 0.8723], ["O", 0.9789, 0.7853, 0.5716], ["Dy", 0.3971, 0.7338, 0.5895], ["O", 0.037, 0.1259, 0.3403], ["O", 0.1798, 0.0357, 0.806], ["O", 0.3567, 0.5596, 0.6501], ["O", 0.2589, 0.6605, 0.5182], ["O", 0.7225, 0.9986, 0.6862], ["Dy", 0.2987, 0.1446, 0.7383], ["O", 0.4562, 0.5786, 0.5356], ["O", 0.0232, 0.8576, 0.8808], ["O", 0.4899, 0.2573, 0.7942], ["O", 0.7814, 0.9766, 0.4052], ["O", 0.644, 0.1937, 0.8782], ["O", 0.4458, 0.2967, 0.353], ["O", 0.5045, 0.5164, 0.4303], ["Zr", 0.7159, 0.5906, 0.4405], ["Zr", 0.6543, 0.6501, 0.5574], ["Dy", 0.9142, 0.6427, 0.8484], ["O", 0.3891, 0.1887, 0.4527], ["O", 0.3814, 0.9046, 0.8198], ["O", 0.2851, 0.4264, 0.3614], ["O", 0.6001, 0.8476, 0.7735], ["Dy", 0.4177, 0.0922, 0.6267], ["Zr", 0.5112, 0.9274, 0.7175], ["O", 0.9379, 0.2711, 0.2351], ["Dy", 0.5859, 0.8956, 0.3531], ["O", 0.4865, 0.4703, 0.8583], ["O", 0.9464, 0.0007, 0.7347], ["Zr", 0.9559, 0.5786, 0.7259], ["O", 0.5084, 0.9455, 0.6369], ["O", 0.5357, 0.5166, 0.2681], ["Dy", 0.2318, 0.2204, 0.3932], ["O", 0.9916, 0.3858, 0.3436], ["Dy", 0.9961, 0.9383, 0.5081], ["O", 0.1678, 0.8783, 0.485], ["Dy", 0.0671, 0.6678, 0.5226], ["Dy", 0.9463, 0.952, 0.8175], ["Dy", 0.3602, 0.5971, 0.4575], ["O", 0.7164, 0.6803, 0.3705], ["Zr", 0.4817, 0.4587, 0.6627], ["Dy", 0.3896, 0.3219, 0.519], ["Dy", 0.9292, 0.4628, 0.4078], ["O", 0.7019, 0.3928, 0.4199], ["O", 0.9065, 0.0057, 0.6194], ["O", 0.2642, 0.8614, 0.5899], ["Zr", 0.571, 0.6619, 0.8004], ["O", 0.0864, 0.509, 0.7592], ["O", 0.9322, 0.7369, 0.6899], ["O", 0.4878, 0.1771, 0.5481], ["O", 0.5072, 0.8206, 0.4366], ["O", 0.7701, 0.9406, 0.3058], ["O", 0.644, 0.126, 0.3456], ["O", 0.0693, 0.7286, 0.7807], ["O", 0.6395, 0.4751, 0.5158], ["O", 0.9302, 0.3506, 0.4763], ["O", 0.0744, 0.3446, 0.5796], ["O", 0.6681, 0.1252, 0.7644], ["O", 0.3516, 0.9763, 0.3958], ["O", 0.1583, 0.6508, 0.3955], ["Dy", 0.3959, 0.995, 0.494], ["Zr", 0.14, 0.8358, 0.403], ["Zr", 0.2402, 0.4945, 0.7163], ["O", 0.5636, 0.9236, 0.5393], ["O", 0.5238, 0.3027, 0.6855], ["Dy", 0.6328, 0.9989, 0.8398], ["O", 0.4438, 0.679, 0.3317], ["O", 0.8639, 0.0628, 0.5154], ["O", 0.3408, 0.569, 0.7937], ["O", 0.8987, 0.4824, 0.5638], ["Zr", 0.9069, 0.9199, 0.3567], ["Dy", 0.8727, 0.1756, 0.3132], ["H", 0.1799, 0.5453, 0.2102], ["H", 0.5676, 0.4756, 0.2422], ["H", 0.9529, 0.2244, 0.206], ["H", 0.0445, 0.405, 0.2375], ["H", 0.3891, 0.4455, 0.8538], ["H", 0.557, 0.7417, 0.9064], ["H", 0.737, 0.2667, 0.8878], ["H", 0.715, 0.5056, 0.9245]]}, "definitions": "The barrier for holes is the channel's valence edge less the insulator's, and that for electrons is the insulator's conduction edge less the channel's. By our own rule, the glass's valence edge passes over one filled level for every 20 anions, which in oxides usually puts it 0.2 to 0.7 eV under the highest, and with nitrogen can put it further. Its conduction edge passes over up to as many empty levels that are spread over fewer than ten atoms.", "run_times": ["r²SCAN and HSE06 on the channel in our DFT code, 2 runs (3 to 12 atoms): 8 to 30 s each on 16 vCPUs (AMD EPYC, Intel Xeon).", "melt, quench and vibrations of the glass with PET-MAD, 6 runs (99 atoms): 1,645 to 2,192 s each on 4 vCPUs (AMD EPYC).", "r²SCAN relaxation of the glass in our DFT code, 6 runs (99 atoms): 100 to 491 s each on 16 vCPUs (AMD EPYC, Intel Xeon).", "levels of the glass in our DFT code, once with HSE06 and twice with dielectric-dependent PBE0, 6 runs (99 atoms): 226 to 477 s each on 16 vCPUs (AMD EPYC, Intel Xeon).", "melt and quench of the film with PET-MAD, 16 runs (122 atoms): 630 to 2,782 s each on 4 vCPUs (AMD EPYC, Intel Xeon).", "relaxation of the sheet on the film with PET-MAD and D3, 16 runs (158 atoms): 476 to 1,164 s each on 4 vCPUs (AMD EPYC).", "r²SCAN+rVV10 relaxation of the stack in our DFT code, 16 runs (158 atoms): 69 to 206 s each on 16 vCPUs (AMD EPYC, Intel Xeon)."]}